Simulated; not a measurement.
{"formula": "UCrGa2", "space_group": "P2_1/m", "property": "electric field gradients and quadrupole couplings", "method": {"name": "r²SCAN", "program": "dft", "known_error": "In our tests on 74 crystals, none a known magnet or with a U, 83 quadrupole couplings lay typically 10% from the measured ones, but small ones can be far off, and in four salts with nearly degenerate d orbitals Fe's Mössbauer splittings were mostly 1.6 to 3 times too large."}, "notes": ["The gradients are for atoms at rest. Vzz is the tensor's principal value of largest size. A coupling is the size of eQVzz/h, for the isotope's tabulated quadrupole moment Q (Stone, IAEA, INDC(NDS)-0833, 2021).", "Spin–orbit coupling is left out, which can move the gradients at and beside U. In our tests it moved some heavy elements' by next to nothing, and Bi's in Bi₂Se₃ by over half.", "The gradients are those of the magnetic state, whose order, uneven filling of the orbitals or slight distortion can give a site a gradient or an asymmetry that the structure's symmetry forbids. Where it makes a site's atoms differ, the largest is given. An NQR line leaves out the hyperfine field of that order, which would split it.", "The remaining notes are on the crystal's structure and ground state.", "r²SCAN puts the magnetic metals Cr, Fe and Co too low in energy beside many of their compounds, so one that has been made can seem unstable, most of all where that element is among its competing phases.", "A partly filled 5f shell has several states in r²SCAN, and a calculation can end in one that is up to 0.1 eV per atom above the lowest, with another gap and another ranking of the magnetic orders. In our tests, r²SCAN's volumes for metals with moments on uranium ran from 4% too small to 7% too large.", "DFT can miss strong correlation in the 5f bands of uranium, so the real states at the Fermi level may be quite different.", "r²SCAN can give a metal moments that are too large, or that the real one lacks, and can choose the wrong order."], "caution": "Some of these results are doubtful; see the notes after them.", "values": {"sites": {"U": {"Vzz_1e21_V_per_m2": null}, "Cr": {"Vzz_1e21_V_per_m2": 5.76, "asymmetry": 0.15, "isotope": "53Cr", "quadrupole_coupling_size_MHz": 20.9, "highest_NQR_line_MHz": 10.5}, "Ga": {"Vzz_1e21_V_per_m2": -3.67, "asymmetry": 0.62, "Vzz_axis": "at 87° to its shortest bond (to Ga)", "isotope": "69Ga", "quadrupole_coupling_size_MHz": 15.2, "highest_NQR_line_MHz": 8.06}}}, "structure": {"cell": {"a": 4.603, "b": 6.525, "c": 4.837, "beta": 110.56}, "sites": [["U", "2e", 0.0332, 0.25, 0.1164], ["Cr", "2e", 0.881, 0.25, 0.6617], ["Ga", "4f", 0.3929, 0.0492, 0.7172]], "relaxed_in": "r²SCAN", "starting_structure": "a calculated one from the Alexandria database"}, "ground_state": {"method": "r²SCAN", "program": "dft", "energy_above_hull_meV_per_atom": 96, "magnetic_order": "antiferromagnetic"}, "notes_on_the_results": {"notes": ["In 10²¹ V/m², Vzz comes out as +53.5 (asymmetry 0.45) at U. That isn't given as a value, since the f shell may be partly filled, and this calculation can't be relied on for which of its orbitals are filled.", "By Löwdin's projections, Ga's p orbital along the axis of Vzz holds 0.76 electrons, and the two across it 0.70 each on average. These counts move charge from anions to cations, so they compare only between sites with like neighbours, and to about 0.03 electron. In our tests an imbalance of under 0.2 electron followed the gradient poorly.", "At Cr, a coarser mesh of k-points may change the gradient by up to a quarter, or by 0.04 × 10²¹ V/m² where it is small.", "The remaining notes are on the crystal's structure and ground state.", "The ground state's moments on uranium are the spins alone, without the orbital moments that spin–orbit coupling brings. The real moments on uranium, and their order, may be quite different, and in many such metals they vanish.", "Spin–orbit coupling takes the ground state's density of states at the Fermi level from 0.34 to 0.50 per eV per atom. So large a change may come from a sharp peak, and is then unreliable."]}, "run_times": {"this_property": ["r²SCAN single point with electric field gradients, 2 runs (16 atoms, spin-polarised): 2.0 min (320 k-points) and 5.2 min (700 k-points) on 16 vCPUs (Intel Xeon).", "r²SCAN single point (16 atoms, 320 k-points, spin-polarised): 2.5 min on 16 vCPUs (Intel Xeon).", "Together these used 2.6 vCPU-hours."]}}